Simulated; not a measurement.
{"material": "amorphous Al₉₁Si₉ oxide", "family": "amorphous high-κ oxides", "design": {"base": "Al", "second": "Si", "second_percent": 9, "third": null, "third_percent": 0, "fourth": null, "fourth_percent": 0, "nitrogen": 0}, "nominal_atomic_percent": {"Al": 35.76, "O": 60.71, "Si": 3.54}, "method": "One cell of this glass, which learned potentials quenched from the melt and DFT then relaxed. One cell's values scatter about the glass's. Springs kept the hot anions from pairing. So fast a quench leaves more disorder than a real glass has, and the composition may really crystallise or unmix. VASP then calculated the cells in r²SCAN+rVV10 at one k-point, without spin. A cell counts as relaxed if no force is over 0.15 eV/Å. A learned potential proposes how the ions follow a strain or a field, and directions in which it slides are pinned. That can leave one cell's modulus a fifth too high. The moduli are Voigt's averages, an upper bound. Neighbours are counted within 1.32 times the cation's usual distance to its three nearest anions, and their means are over the cations. The mean bond length averages each kind of bond's median. The formation energy is from the elements' crystals and molecules, whose runs had their own cutoff and k-meshes, with no correction. The electrons' responses are plain r²SCAN's. The spectrum is of independent electrons on a finer mesh, with the empty bands raised by HSE06's shift. Tauc's line is fitted where α is 30,000 to 200,000 per cm, and no gap is given where it ends well below the cells' lowest transitions. The index is at 633 nm, from ε∞ in a finite field, with that spectrum's dispersion.", "check_against_measurements": {"summary": "Against measurements on dense films and bulk glasses of oxides and oxynitrides, this method's mean error, and its root-mean-square error in a change, were: density 1% low and 5% (45 cases); Young's modulus 18% low and 21% (29 cases); index 1% high and 3% (34 cases); dielectric constant κ 3% low and 37% (76 cases); Tauc gap 13% low and 23% (31 cases, and 1 with no value). Over amorphous materials of all sorts, they were 1% high and 2% for 50 bond lengths, and 1% high and 13% for 53 coordination numbers. No formation energy or thermal conductivity was compared.", "properties": {"density": {"bar": "met", "least_change_taken_as_resolved": "12%"}, "Young's modulus": {"bar": "missed, with an error in a change of 21% (23% among films), against a bar of 11% and 64% for predicting no change", "least_change_taken_as_resolved": "26%"}, "refractive index": {"bar": "missed, with an error in a change of 4.1% among films, against a bar of 3.5% and 19% for predicting no change", "least_change_taken_as_resolved": "7%"}, "dielectric constant κ": {"bar": "missed, with an error in a change of 37% (45% among films), against a bar of 15% and 90% for predicting no change", "least_change_taken_as_resolved": "57%"}, "Tauc gap": {"bar": "missed, with an error in a change of 23%, against a bar of 9% and 39% for predicting no change", "least_change_taken_as_resolved": "26%"}, "mean bond length": {"bar": "missed, with an error in a change of 2.7% among films, against a bar of 2% and 22% for predicting no change", "least_change_taken_as_resolved": "4%"}, "mean coordination number": {"bar": "missed, with an error in a change of 13% (15% among films), against a bar of 10% and 69% for predicting no change", "least_change_taken_as_resolved": "17%"}}}, "atoms_in_the_cell": {"Al": 36, "O": 60, "Si": 3}, "density_g_per_cm3": 3.261, "youngs_modulus_gpa": 156.607, "mean_coordination": 4.641, "mean_bond_length_angstrom": 1.803, "formation_energy_ev_per_atom": -3.195, "static_dielectric_constant": 10.284, "refractive_index": 1.689, "tauc_gap_ev": 5.482, "bulk_modulus_gpa": 115.901, "shear_modulus_gpa": 61.424, "electronic_dielectric_constant": 2.812, "hse06_gap_between_levels_at_gamma_ev": 5.635, "failures": [], "structure_from_the_learned_potential": {"cubic_cell_side_angstrom": 10.099, "positions_angstrom": {"Al": [[1.267, 10.068, 1.035], [6.066, 3.919, 6.075], [6.882, 0.885, 5.936], [9.369, 9.961, 4.675], [6.919, 6.827, 4.536], [3.122, 1.909, 2.009], [5.61, 8.331, 6.368], [8.471, 3.415, 7.886], [2.99, 3.613, 7.695], [2.445, 1.043, 4.501], [8.019, 2.397, 0.562], [7.824, 6.198, 7.479], [0.121, 2.257, 2.678], [0.553, 2.097, 6.028], [6.238, 9.562, 3.334], [2.781, 8.647, 2.762], [3.663, 3.533, 4.835], [9.007, 6.629, 2.289], [1.184, 7.215, 5.037], [3.661, 5.369, 0.098], [5.366, 7.615, 1.113], [1.776, 9.272, 6.656], [5.921, 0.067, 0.565], [9.067, 7.769, 9.479], [6.828, 4.478, 3.186], [9.337, 4.634, 5.119], [1.585, 6.616, 0.752], [1.29, 4.673, 3.213], [5.163, 2.966, 10.072], [8.503, 9.618, 1.75], [2.055, 1.039, 8.833], [3.868, 6.28, 3.249], [5.064, 1.252, 7.738], [7.067, 5.339, 0.199], [5.584, 2.11, 3.116], [9.369, 0.381, 8.248]], "O": [[7.624, 0.672, 0.724], [0.809, 0.693, 7.166], [4.296, 4.069, 6.429], [9.493, 6.059, 6.935], [4.36, 7.996, 2.458], [3.116, 5.933, 1.669], [4.083, 4.013, 9.161], [7.172, 4.556, 7.385], [0.53, 0.145, 9.535], [5.686, 5.963, 3.456], [7.134, 2.862, 2.362], [5.844, 9.95, 6.981], [6.252, 2.284, 6.808], [1.846, 4.991, 7.548], [4.892, 8.773, 9.876], [0.507, 6.91, 9.197], [8.112, 9.733, 3.459], [9.987, 0.557, 2.003], [5.426, 5.992, 0.413], [2.58, 7.422, 4.004], [0.452, 1.27, 4.416], [7.571, 4.899, 4.844], [1.747, 8.37, 1.337], [2.95, 9.895, 5.56], [8.61, 8.931, 8.336], [6.866, 7.062, 6.346], [5.891, 8.378, 4.61], [7.769, 5.437, 1.806], [4.536, 2.952, 1.59], [9.119, 8.041, 1.124], [5.451, 1.33, 9.464], [2.169, 2.678, 5.632], [8.463, 7.138, 3.82], [2.403, 0.257, 2.835], [3.056, 6.924, 9.487], [4.468, 7.645, 7.442], [9.777, 3.707, 3.627], [8.501, 1.877, 8.709], [9.426, 3.304, 6.361], [0.459, 8.802, 5.149], [2.727, 9.391, 8.317], [7.76, 6.558, 9.215], [0.525, 5.974, 2.114], [8.561, 0.547, 6.101], [9.391, 4.387, 9.033], [6.837, 3.613, 9.965], [3.769, 2.032, 3.804], [6.182, 0.945, 4.378], [3.429, 1.812, 7.829], [1.37, 2.738, 8.799], [1.666, 4.805, 0.149], [6.683, 8.678, 1.622], [1.591, 7.445, 6.81], [0.651, 5.608, 4.733], [9.723, 2.932, 0.934], [5.273, 0.551, 2.15], [5.581, 3.559, 4.319], [1.737, 2.968, 2.449], [3.005, 4.841, 3.918], [2.615, 1.069, 0.493]], "Si": [[0.545, 3.717, 9.822], [0.868, 6.231, 7.699], [3.757, 8.194, 8.752]]}}, "structure_relaxed_by_dft": {"cubic_cell_side_angstrom": 10.087, "positions_angstrom": {"Al": [[1.262, 10.059, 1.033], [6.062, 3.922, 6.069], [6.873, 0.882, 5.931], [9.355, 9.952, 4.67], [6.915, 6.815, 4.534], [3.12, 1.907, 2.002], [5.589, 8.317, 6.35], [8.462, 3.417, 7.877], [2.989, 3.613, 7.684], [2.439, 1.048, 4.491], [8.02, 2.385, 0.54], [7.81, 6.197, 7.474], [0.109, 2.26, 2.675], [0.558, 2.101, 6.024], [6.224, 9.554, 3.325], [2.777, 8.64, 2.77], [3.669, 3.528, 4.827], [9.002, 6.62, 2.294], [1.172, 7.203, 5.033], [3.648, 5.352, 0.105], [5.353, 7.601, 1.116], [1.775, 9.26, 6.643], [5.915, 0.061, 0.555], [9.056, 7.761, 9.475], [6.829, 4.463, 3.184], [9.324, 4.636, 5.118], [1.589, 6.612, 0.752], [1.292, 4.664, 3.215], [5.163, 2.965, 10.061], [8.488, 9.604, 1.749], [2.049, 1.036, 8.817], [3.869, 6.272, 3.252], [5.058, 1.25, 7.729], [7.06, 5.331, 0.204], [5.574, 2.109, 3.11], [9.35, 0.377, 8.222]], "O": [[7.616, 0.664, 0.714], [0.814, 0.696, 7.156], [4.292, 4.075, 6.421], [9.475, 6.053, 6.922], [4.356, 7.997, 2.464], [3.119, 5.942, 1.671], [4.079, 4.006, 9.149], [7.164, 4.552, 7.383], [0.521, 0.148, 9.521], [5.68, 5.955, 3.457], [7.13, 2.852, 2.359], [5.829, 9.936, 6.968], [6.241, 2.281, 6.799], [1.84, 4.979, 7.534], [4.886, 8.754, 9.856], [0.504, 6.896, 9.198], [8.099, 9.724, 3.457], [9.97, 0.563, 2.003], [5.418, 5.979, 0.417], [2.572, 7.409, 4.006], [0.448, 1.269, 4.415], [7.559, 4.891, 4.845], [1.748, 8.362, 1.339], [2.949, 9.881, 5.545], [8.6, 8.911, 8.315], [6.845, 7.05, 6.34], [5.889, 8.366, 4.599], [7.763, 5.429, 1.811], [4.532, 2.959, 1.59], [9.109, 8.029, 1.132], [5.443, 1.328, 9.453], [2.172, 2.678, 5.614], [8.468, 7.122, 3.831], [2.393, 0.261, 2.827], [3.048, 6.91, 9.474], [4.445, 7.627, 7.414], [9.752, 3.705, 3.624], [8.499, 1.88, 8.7], [9.416, 3.304, 6.354], [0.458, 8.794, 5.145], [2.718, 9.381, 8.306], [7.756, 6.545, 9.21], [0.528, 5.964, 2.11], [8.552, 0.538, 6.107], [9.387, 4.387, 9.021], [6.834, 3.608, 9.953], [3.767, 2.029, 3.792], [6.174, 0.947, 4.372], [3.425, 1.811, 7.812], [1.374, 2.734, 8.778], [1.681, 4.798, 0.15], [6.672, 8.667, 1.617], [1.577, 7.439, 6.808], [0.66, 5.591, 4.733], [9.718, 2.929, 0.927], [5.266, 0.555, 2.139], [5.576, 3.551, 4.315], [1.732, 2.961, 2.455], [3.006, 4.833, 3.909], [2.608, 1.072, 0.486]], "Si": [[0.554, 3.714, 9.807], [0.863, 6.22, 7.695], [3.747, 8.179, 8.735]]}}, "run_times": ["melt and quench on the learned potential PET-MAD-S 1.6 (with VASP's single points, to correct its pressure), 6 runs (99 to 102 atoms): 5,283 to 7,179 s each on 4 vCPUs (AMD EPYC).", "r²SCAN+rVV10 relaxation in VASP, 6 runs (99 to 102 atoms): 193 to 382 s each on 16 vCPUs (AMD EPYC, Intel Xeon).", "r²SCAN response to a field in VASP, 4 runs (99 to 102 atoms): 445 to 896 s each on 16 vCPUs (AMD EPYC).", "r²SCAN+rVV10 force constants in VASP, 4 runs (99 to 102 atoms): 248 to 572 s each on 16 vCPUs (AMD EPYC).", "r²SCAN+rVV10 elastic constants in VASP, 6 runs (99 to 102 atoms): 466 to 923 s each on 16 vCPUs (AMD EPYC, Intel Xeon).", "HSE06 levels in VASP, 4 runs (99 to 102 atoms): 70 to 307 s each on 16 vCPUs (AMD EPYC, Intel Xeon).", "r²SCAN optical spectrum in VASP, 4 runs (99 to 102 atoms): 223 to 853 s each on 16 vCPUs (AMD EPYC, Intel Xeon)."]}